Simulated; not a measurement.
{"material": "amorphous Zr₂Al₂O₇", "defect": "B in place of Al", "method": "These results are calculated by density functional theory, in the hybrid HSE06 unless a key names another functional. The film is modelled by 6 periodic cells, with no surface, which were chosen from 8 for a low energy and a wide gap. First the learned potential PET-MAD-S 1.6 quenched them from the melt at about 60 K/ps, with springs to keep hot anions from pairing. r²SCAN then aged each by keeping whichever of over 100 local disturbances lowered it, and r²SCAN+rVV10 relaxed it to zero stress. Plain r²SCAN then relaxed its atoms once more. Each site is a random Al atom of a cell. The film only relaxes about the defect, and isn't melted or annealed with it, so an impurity that was there during growth may be bonded otherwise. Our plane-wave PAW DFT code relaxed each charge at fixed volume and spin, first in r²SCAN (500 eV) from distorted starts and from the neighbouring charges' structures, and then in HSE06 (450 eV) from the best of those, at Γ. Spin–orbit coupling and zero-point motion are left out. Charged cells have Kumagai and Oba's correction, and vertical levels that of Gake et al., both in our own code, with the film's dielectric constants from perturbation theory in r²SCAN, at Γ in one to three of its cells.", "known_error": "In our tests, mostly on vacancies, H and main-group guests in oxides and nitrides, a site's thermodynamic level in HSE06 moved by 0.05 eV in VASP at the same structures (root mean square), by 0.2 in a cell four times as large, and by 0.2 with 60% more starts, which moved a mean of six sites by 0.1. Most hardly moved, and a few by 1 eV or more. Those starts moved HSE06's vertical levels by 0.4 eV, and formation energies in both HSE06 and r²SCAN by 0.2, apart from two sites in Si₃N₄. Where we compared them, HSE06's gaps of such cells lay from about 1.5 eV under measured ones (SiO₂ and AlN) to about 1 over (Nb₂O₅), so whether a level near an edge is in a real film's gap isn't settled.", "check_against_measurements": "In HSE06, eleven vertical levels in amorphous oxides were 0.9 eV from measured absorption, photoemission and detrapping energies (root mean square), which misses our bar of 0.6, though an absorption also has the attraction that these leave out. The error in a change was 1.2 eV, against 2.1 for predicting none. HSE06's thermodynamic levels in two silicate glasses failed against redox potentials in melts: under 80% of pairs were in order, and changes were worse than predicting none. A melt compensates each charge and these cells don't, and the errors follow the defect's charge, by about 1 eV for each unit.", "definitions": "A level is the Fermi level at which two relaxed charges are equal in energy, whatever barrier lies between them. A vertical level keeps the atoms of its first charge, and has no attraction between electron and hole. Each method's edges are its own highest filled and lowest empty levels of the same cell with nothing added. They can be tail states, and they and the film's own traps can lie on the miscoordinated atoms that a fast quench leaves. U is the level at which a charge gains an electron less that at which it loses one. It is given only at sites where every carrier is on or beside the defect, and the spin on the B changes in both steps with no bond between anions made or broken, so its mean needn't be the difference of the mean levels. A carrier counts as spread if under about half of it lies in a sphere of 15 atoms' volume. So small a cell can't hold a shallow, hydrogen-like state. A state with no unpaired electron is spin-restricted. Each method has its own state of each charge, which is the lowest that it found, except that one with a spread carrier has to be 0.7 eV lower to count, and one with a carrier trapped elsewhere 0.5 eV. Charges that weren't tried can be lower, as the film itself can trap further carriers. A bond is any contact within 0.45 Å of the covalent radii's sum that no third atom bridges at over 80°. Formation energies have the Fermi level at the method's own valence edge, and exchange atoms with α-rhombohedral B and fcc Al. They leave out what the glass itself gained, where undoing the defect shows a gain. If the B held all the change, its formal valence would be the charge plus 3. An atom's spin or share is that in its Voronoi cell.", "charges_tried": ["+1", "0", "−1"], "site": "1 of 6", "place_angstrom": [7.29, 9.53, 4.71], "bonds_of_the_Al_that_was_there_in_r2scan": "O at 1.85, O at 1.87, O at 1.89, O at 1.90, O at 1.95 Å", "the_host_cells_atoms_by_number_of_bonds_in_r2scan": {"Al": {"4": 6, "5": 12, "6": 2}, "O": {"3": 49, "4": 20, "5": 1}, "Zr": {"5": 1, "6": 5, "7": 11, "8": 3}}, "structure_before_relaxing_made_from_the_r2scan_host": {"lattice_angstrom": [[10.687, 0.014, -0.02], [0.013, 10.925, -0.003], [-0.019, -0.003, 10.468]], "positions_angstrom": {"Al1": [6.76, 8.61, 7.38], "Al2": [6.93, 5.65, 7.02], "Al3": [1.57, 10.05, 5.78], "Al4": [-0.47, 3.11, 3.59], "Al5": [4.49, 10.68, 9.73], "Al6": [6.2, 10.56, 2.06], "Al7": [4.22, 9.47, 6.69], "Al8": [9.28, 9.75, 7.52], "Al9": [1.66, 5.19, 5.63], "Al10": [7.59, 9.87, 10.31], "Al11": [4.49, 6.7, 8.56], "Al12": [7.41, 6.09, 4.16], "Al13": [9.52, 4.32, 1.08], "Al14": [3.92, 2.64, 0.07], "Al15": [1.07, 5.98, 2.55], "Al16": [9.47, 0.79, 5.26], "Al17": [6.32, 3.26, 4.87], "Al18": [4.49, 6.58, 5.16], "Al19": [0.92, 8.93, 2.6], "O20": [3.4, 10.61, 5.44], "O21": [5.0, 8.1, 7.64], "O22": [8.96, 2.8, 2.08], "O23": [4.42, 8.3, 1.84], "O24": [9.03, 2.48, 4.87], "O25": [7.28, 6.44, 2.33], "O26": [1.85, 5.67, 0.85], "O27": [8.64, 0.37, 6.73], "O28": [8.76, 5.89, 5.44], "O29": [1.59, 9.46, 4.12], "O30": [7.3, 7.07, 8.02], "O31": [1.84, 4.18, 7.26], "O32": [-0.1, 4.56, 2.58], "O33": [3.35, 9.39, 9.82], "O34": [4.6, 3.74, 5.22], "O35": [5.9, 10.43, 0.28], "O36": [7.5, 9.87, 8.48], "O37": [0.56, 0.66, 5.73], "O38": [7.86, 1.96, 8.69], "O39": [0.34, 3.85, 5.24], "O40": [8.67, 10.65, 4.12], "O41": [4.57, 6.05, 3.49], "O42": [3.37, 0.95, -0.08], "O43": [6.15, 1.55, 5.48], "O44": [7.76, 4.23, 10.83], "O45": [3.23, 2.04, 6.56], "O46": [9.56, 6.17, 0.76], "O47": [4.72, 6.81, 10.28], "O48": [3.39, 5.73, 6.22], "O49": [5.83, 9.82, 3.61], "O50": [10.38, 10.58, 8.75], "O51": [10.85, 1.46, 3.15], "O52": [6.22, 6.38, 5.51], "O53": [2.86, 2.98, 1.46], "O54": [1.32, 1.43, 8.67], "O55": [3.83, 11.28, 2.9], "O56": [-0.14, 3.57, 10.28], "O57": [8.04, 7.96, 3.96], "O58": [2.02, 7.59, 2.29], "O59": [8.65, 0.41, 0.11], "O60": [5.28, 2.63, 3.27], "O61": [5.44, 5.22, 8.05], "O62": [10.5, 7.3, 3.24], "O63": [6.11, 9.84, 6.15], "O64": [4.06, 8.25, 5.14], "O65": [10.73, 9.19, 6.3], "O66": [0.7, 6.62, 6.08], "O67": [2.1, 5.26, 3.86], "O68": [5.67, 2.58, 10.62], "O69": [5.45, 2.52, 7.94], "O70": [8.13, 8.13, -0.07], "O71": [1.08, 8.46, 9.91], "O72": [8.28, 4.87, 8.16], "O73": [7.13, 3.94, 6.31], "O74": [0.46, 0.96, 0.63], "O75": [10.11, 9.51, 1.95], "O76": [4.85, 10.79, 8.02], "O77": [7.09, 1.13, 2.26], "O78": [2.7, 6.63, 8.82], "O79": [5.02, 4.55, 1.55], "O80": [10.09, 2.78, 7.62], "O81": [0.17, 5.92, 8.7], "O82": [8.25, 8.75, 6.21], "O83": [7.69, 9.65, 1.75], "O84": [3.33, 3.76, 9.31], "O85": [1.99, 10.05, 1.59], "O86": [2.6, 2.41, 3.89], "O87": [2.4, 9.23, 7.21], "O88": [7.17, 4.32, 3.7], "O89": [9.74, 8.08, 8.17], "Zr90": [3.94, 3.85, 7.23], "Zr91": [2.01, 1.23, 2.18], "Zr92": [6.78, 3.53, 9.09], "Zr93": [1.47, 4.69, 9.6], "Zr94": [6.59, 0.8, 7.35], "Zr95": [9.14, 0.49, 2.08], "Zr96": [9.2, 3.98, 6.33], "Zr97": [3.71, 4.08, 3.12], "Zr98": [3.67, 9.29, 3.45], "Zr99": [9.92, 1.6, 9.38], "Zr100": [9.8, 7.68, 5.22], "Zr101": [2.82, 7.72, 0.36], "Zr102": [8.96, 6.59, 9.25], "Zr103": [1.26, 2.2, 6.86], "Zr104": [5.43, 6.49, 1.69], "Zr105": [4.16, 1.43, 4.74], "Zr106": [1.51, 10.52, 9.91], "Zr107": [8.81, 7.86, 1.89], "Zr108": [6.8, 3.1, 1.9], "Zr109": [1.06, 7.73, 7.9], "B110": [7.29, 9.53, 4.71]}}, "gap_in_hse06_ev": 5.54, "gap_in_r2scan_ev": 4.32, "levels": [{"charges": "+1/0", "above_valence_edge_in_hse06_ev": 1.69, "below_conduction_edge_in_hse06_ev": 3.86, "above_valence_edge_in_r2scan_ev": 0.96, "notes_on_hse06": ["Here the spin changes on the atoms beside the B, and hardly on the B itself."]}, {"charges": "0/−1", "above_valence_edge_in_hse06_ev": 4.84, "below_conduction_edge_in_hse06_ev": 0.7, "above_valence_edge_in_r2scan_ev": 3.96, "notes_on_hse06": ["Here a carrier lies mainly on the film's atoms beyond the defect's first neighbours at charge −1, in a trap that the film has anyway or that the defect made."]}], "vertical_levels": [{"from_charge": "+1", "to_charge": "0", "above_valence_edge_in_hse06_ev": 3.53, "below_conduction_edge_in_hse06_ev": 2.02}], "states_in_hse06": [{"charge": "+1", "unpaired_electrons": 1, "carriers": "on or beside the defect", "lowest_of_the_charges_tried_at_fermi_levels": "below 1.69 eV", "formation_energy_in_r2scan_ev": 1.99, "correction_included_in_hse06_ev": -0.08, "bonds_of_the_added_B": "O at 1.44, O at 1.47, O at 1.49, O at 1.51 Å", "atoms_with_most_spin": [{"atom": "O49", "spin": 0.75, "from_the_added_atom_angstrom": 1.4, "bonds": "B at 1.44, Al at 2.05 Å"}, {"atom": "O63", "spin": 0.15, "from_the_added_atom_angstrom": 2.8, "bonds": "Al at 1.82, Al at 1.87, Zr at 2.13 Å"}], "other_minima": [{"uncorrected_energy_over_this_in_hse06_ev": 0.2, "unpaired_electrons": 1, "carriers": "some trapped elsewhere in the film"}], "unpaired_electrons_tried_in_either_method": [1], "starts": {"HSE06": 3, "r²SCAN": 13}, "largest_force_ev_per_angstrom": 0.025, "relaxed_positions_of_atoms_that_moved_over_0.15_angstrom": {"Al1": [6.71, 8.67, 7.24], "Al5": [4.53, 10.72, 9.96], "Al6": [6.19, 10.28, 2.34], "Al7": [4.15, 9.52, 6.82], "Al12": [7.51, 5.88, 4.21], "Al15": [1.02, 5.74, 2.51], "O20": [3.22, 10.57, 5.37], "O23": [5.16, 8.58, 2.33], "O25": [7.38, 6.55, 2.55], "O26": [1.72, 5.77, 0.83], "O28": [8.97, 5.9, 5.25], "O29": [1.23, 8.95, 4.45], "O30": [7.31, 7.13, 7.88], "O33": [3.31, 9.49, 10.17], "O35": [5.96, 10.4, 0.42], "O40": [8.94, 10.53, 4.22], "O47": [4.67, 6.94, 10.44], "O49": [6.72, 9.52, 4.17], "O53": [2.87, 3.15, 1.45], "O55": [4.7, 10.92, 3.21], "O57": [8.59, 8.22, 3.86], "O58": [2.45, 7.94, 2.23], "O62": [10.76, 7.19, 3.0], "O63": [5.88, 9.98, 6.3], "O65": [10.72, 9.15, 6.48], "O74": [0.6, 0.8, 0.48], "O75": [10.28, 9.47, 1.86], "O76": [4.75, 10.86, 8.23], "O77": [7.15, 0.96, 2.37], "O79": [5.17, 4.62, 1.66], "O82": [8.25, 8.88, 6.03], "O85": [2.15, 10.39, 2.54], "O86": [2.75, 2.24, 3.77], "O87": [2.33, 9.44, 7.43], "Zr91": [1.89, 1.36, 2.07], "Zr100": [10.16, 7.74, 5.08], "Zr101": [2.7, 7.66, 0.25], "Zr104": [5.54, 6.61, 1.83], "Zr106": [1.62, 10.63, 9.54], "Zr107": [8.95, 7.83, 1.83], "Zr108": [6.8, 2.94, 1.9], "B110": [8.08, 9.38, 4.61]}}, {"charge": "0", "unpaired_electrons": 0, "lowest_of_the_charges_tried_at_fermi_levels": "above 1.69 eV and below 4.84 eV", "formation_energy_in_r2scan_ev": 2.95, "bonds_of_the_added_B": "O at 1.30, O at 1.44, O at 1.45 Å", "other_minima": [{"uncorrected_energy_over_this_in_hse06_ev": 0.22, "unpaired_electrons": 0}], "unpaired_electrons_tried_in_either_method": [0], "starts": {"HSE06": 2, "r²SCAN": 10}, "largest_force_ev_per_angstrom": 0.048, "relaxed_positions_of_atoms_that_moved_over_0.15_angstrom": {"Al1": [6.59, 8.74, 7.3], "Al4": [-0.6, 3.03, 3.52], "Al5": [4.55, 10.96, 10.29], "Al6": [6.31, 10.26, 2.48], "Al7": [4.01, 9.3, 6.58], "Al12": [7.58, 6.04, 4.13], "Al14": [3.96, 3.05, 0.36], "Al15": [1.03, 5.74, 2.48], "O20": [3.18, 10.5, 5.28], "O23": [5.16, 8.48, 2.34], "O26": [1.7, 5.86, 0.79], "O28": [8.96, 5.86, 5.42], "O29": [1.16, 8.94, 4.42], "O30": [7.26, 7.18, 7.86], "O33": [3.3, 9.67, 10.25], "O35": [5.96, 10.37, 0.62], "O40": [8.98, 10.4, 4.3], "O42": [3.35, 1.24, 0.4], "O47": [4.63, 6.99, 10.36], "O49": [6.7, 9.7, 4.15], "O50": [10.38, 10.69, 8.64], "O53": [2.62, 3.31, 1.56], "O55": [4.69, 10.94, 3.14], "O57": [8.48, 7.65, 3.84], "O58": [2.48, 7.94, 2.18], "O62": [10.8, 7.2, 2.96], "O63": [5.62, 10.1, 6.53], "O65": [10.62, 9.18, 6.45], "O69": [5.49, 2.71, 7.9], "O70": [7.96, 8.05, -0.03], "O71": [1.1, 8.62, 9.79], "O74": [0.54, 0.81, 0.53], "O75": [10.28, 9.42, 1.84], "O76": [4.97, 11.26, 8.67], "O77": [7.26, 0.97, 2.46], "O79": [4.83, 4.52, 1.46], "O82": [8.04, 8.98, 6.04], "O83": [7.88, 9.58, 1.82], "O84": [3.34, 3.9, 9.39], "O85": [2.12, 10.37, 2.51], "O86": [2.79, 2.2, 3.8], "O87": [2.31, 9.36, 7.31], "O89": [9.63, 8.17, 8.29], "Zr91": [1.92, 1.39, 2.09], "Zr94": [6.44, 0.83, 7.51], "Zr95": [9.2, 0.34, 2.03], "Zr100": [10.09, 7.75, 5.01], "Zr101": [2.71, 7.77, 0.19], "Zr105": [4.31, 1.28, 4.77], "Zr106": [1.58, 10.7, 9.6], "Zr107": [8.91, 7.77, 1.84], "Zr108": [6.86, 2.89, 1.94], "Zr109": [0.9, 7.76, 7.9], "B110": [7.83, 9.66, 4.79]}}, {"charge": "−1", "unpaired_electrons": 1, "carriers": "some trapped elsewhere in the film", "lowest_of_the_charges_tried_at_fermi_levels": "above 4.84 eV", "formation_energy_in_r2scan_ev": 6.91, "correction_included_in_hse06_ev": 0.26, "bonds_of_the_added_B": "O at 1.30, O at 1.44, O at 1.45 Å", "atoms_with_most_spin": [{"atom": "Zr106", "spin": 0.56, "from_the_added_atom_angstrom": 6.7, "bonds": "O at 2.07, O at 2.14, O at 2.16, O at 2.17, O at 2.24, O at 2.53 Å"}, {"atom": "Zr91", "spin": 0.13, "from_the_added_atom_angstrom": 6.1, "bonds": "O at 2.01, O at 2.10, O at 2.10, O at 2.14, O at 2.14, O at 2.24 Å"}], "other_minima": [{"uncorrected_energy_over_this_in_hse06_ev": 0.19, "unpaired_electrons": 1}], "unpaired_electrons_tried_in_either_method": [1], "starts": {"HSE06": 3, "r²SCAN": 17}, "largest_force_ev_per_angstrom": 0.026, "relaxed_positions_of_atoms_that_moved_over_0.15_angstrom": {"Al1": [6.63, 8.73, 7.3], "Al5": [4.57, 10.95, 10.28], "Al6": [6.35, 10.29, 2.49], "Al7": [4.05, 9.26, 6.55], "Al12": [7.59, 6.03, 4.14], "Al14": [3.98, 3.05, 0.35], "Al15": [1.04, 5.76, 2.5], "Al19": [1.03, 8.88, 2.7], "O20": [3.2, 10.49, 5.27], "O23": [5.19, 8.46, 2.34], "O26": [1.71, 5.87, 0.81], "O28": [8.94, 5.86, 5.45], "O29": [1.14, 8.93, 4.45], "O30": [7.3, 7.18, 7.85], "O33": [3.38, 9.63, 10.33], "O35": [5.99, 10.39, 0.64], "O40": [9.03, 10.37, 4.29], "O42": [3.4, 1.26, 0.37], "O47": [4.66, 6.97, 10.36], "O49": [6.74, 9.71, 4.15], "O50": [10.35, 10.77, 8.63], "O53": [2.61, 3.31, 1.52], "O54": [1.4, 1.62, 8.72], "O55": [4.73, 10.94, 3.14], "O57": [8.48, 7.64, 3.84], "O58": [2.49, 7.93, 2.21], "O62": [10.8, 7.21, 2.98], "O63": [5.65, 10.07, 6.52], "O65": [10.63, 9.19, 6.49], "O69": [5.48, 2.7, 7.9], "O70": [7.95, 8.04, -0.03], "O71": [1.14, 8.65, 9.81], "O75": [10.32, 9.42, 1.81], "O76": [5.0, 11.23, 8.67], "O77": [7.29, 0.98, 2.48], "O79": [4.83, 4.51, 1.44], "O82": [8.08, 8.95, 6.02], "O83": [7.91, 9.58, 1.83], "O84": [3.36, 3.92, 9.38], "O85": [2.13, 10.36, 2.56], "O86": [2.8, 2.19, 3.76], "O89": [9.65, 8.21, 8.33], "Zr91": [1.89, 1.36, 2.02], "Zr94": [6.45, 0.83, 7.49], "Zr95": [9.25, 0.35, 2.01], "Zr100": [10.08, 7.77, 5.05], "Zr101": [2.74, 7.78, 0.2], "Zr105": [4.28, 1.28, 4.75], "Zr106": [1.62, 10.75, 9.73], "Zr107": [8.92, 7.77, 1.85], "Zr108": [6.88, 2.89, 1.93], "B110": [7.87, 9.66, 4.79]}}]}